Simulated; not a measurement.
{"material": "amorphous Hf₆₃Si₃₁Sr₆ oxynitride with 33% N", "family": "amorphous high-κ oxides", "design": {"base": "Hf", "second": "Si", "second_percent": 31, "third": "Sr", "third_percent": 6, "fourth": null, "fourth_percent": 0, "nitrogen": 33}, "nominal_atomic_percent": {"Hf": 23.64, "N": 20.62, "O": 41.86, "Si": 11.63, "Sr": 2.25}, "method": "One cell of this glass, which learned potentials quenched from the melt and DFT then relaxed. One cell's values scatter about the glass's. Springs kept the hot anions from pairing. So fast a quench leaves more disorder than a real glass has, and the composition may really crystallise or unmix. VASP then calculated the cells in r²SCAN+rVV10 at one k-point, without spin. A cell counts as relaxed if no force is over 0.15 eV/Å. A learned potential proposes how the ions follow a strain or a field, and directions in which it slides are pinned. That can leave one cell's modulus a fifth too high. The moduli are Voigt's averages, an upper bound. Neighbours are counted within 1.32 times the cation's usual distance to its three nearest anions, and their means are over the cations. The mean bond length averages each kind of bond's median. The formation energy is from the elements' crystals and molecules, whose runs had their own cutoff and k-meshes, with no correction. The electrons' responses are plain r²SCAN's. The spectrum is of independent electrons on a finer mesh, with the empty bands raised by HSE06's shift. Tauc's line is fitted where α is 30,000 to 200,000 per cm, and no gap is given where it ends well below the cells' lowest transitions. The index is at 633 nm, from ε∞ in a finite field, with that spectrum's dispersion.", "check_against_measurements": {"summary": "Against measurements on dense films and bulk glasses of oxides and oxynitrides, this method's mean error, and its root-mean-square error in a change, were: density 1% low and 5% (45 cases); Young's modulus 18% low and 21% (29 cases); index 1% high and 3% (34 cases); dielectric constant κ 3% low and 37% (76 cases); Tauc gap 13% low and 23% (31 cases, and 1 with no value). Over amorphous materials of all sorts, they were 1% high and 2% for 50 bond lengths, and 1% high and 13% for 53 coordination numbers. No formation energy or thermal conductivity was compared.", "properties": {"density": {"bar": "met", "least_change_taken_as_resolved": "12%"}, "Young's modulus": {"bar": "missed, with an error in a change of 21% (23% among films), against a bar of 11% and 64% for predicting no change", "least_change_taken_as_resolved": "26%"}, "refractive index": {"bar": "missed, with an error in a change of 4.1% among films, against a bar of 3.5% and 19% for predicting no change", "least_change_taken_as_resolved": "7%"}, "dielectric constant κ": {"bar": "missed, with an error in a change of 37% (45% among films), against a bar of 15% and 90% for predicting no change", "least_change_taken_as_resolved": "57%"}, "Tauc gap": {"bar": "missed, with an error in a change of 23%, against a bar of 9% and 39% for predicting no change", "least_change_taken_as_resolved": "26%"}, "mean bond length": {"bar": "missed, with an error in a change of 2.7% among films, against a bar of 2% and 22% for predicting no change", "least_change_taken_as_resolved": "4%"}, "mean coordination number": {"bar": "missed, with an error in a change of 13% (15% among films), against a bar of 10% and 69% for predicting no change", "least_change_taken_as_resolved": "17%"}}}, "atoms_in_the_cell": {"Hf": 23, "N": 20, "O": 42, "Si": 12, "Sr": 2}, "density_g_per_cm3": 7.293, "youngs_modulus_gpa": 147.264, "mean_coordination": 5.486, "mean_bond_length_angstrom": 2.07, "formation_energy_ev_per_atom": -2.799, "static_dielectric_constant": 15.024, "refractive_index": 2.097, "tauc_gap_ev": 4.169, "bulk_modulus_gpa": 126.229, "shear_modulus_gpa": 56.399, "electronic_dielectric_constant": 4.229, "hse06_gap_between_levels_at_gamma_ev": 3.695, "failures": [], "structure_from_the_learned_potential": {"cubic_cell_side_angstrom": 10.831, "positions_angstrom": {"Hf": [[2.608, 9.983, 4.606], [3.436, 5.337, 6.219], [2.399, 2.261, 5.22], [6.531, 6.113, 7.754], [8.549, 3.575, 9.127], [10.562, 1.359, 6.59], [9.598, 8.507, 0.296], [5.816, 3.267, 4.654], [8.782, 4.845, 5.734], [6.424, 9.202, 10.087], [3.515, 4.316, 9.801], [1.073, 4.541, 3.36], [9.05, 8.472, 7.506], [8.779, 0.434, 9.653], [0.507, 6.349, 9.023], [0.302, 2.886, 0.118], [10.223, 9.649, 3.437], [7.252, 8.822, 2.244], [3.138, 8.076, 10.298], [0.546, 6.942, 5.256], [5.573, 0.154, 5.853], [3.055, 1.147, 10.154], [6.302, 6.09, 0.113]], "N": [[4.422, 2.488, 9.374], [1.241, 2.733, 6.865], [8.048, 10.005, 0.275], [7.223, 4.771, 4.414], [6.788, 7.592, 3.882], [7.692, 4.477, 7.572], [2.854, 9.813, 0.698], [6.759, 1.428, 4.679], [7.326, 9.802, 5.628], [2.29, 5.052, 8.036], [7.789, 7.142, 6.495], [1.873, 2.861, 9.647], [0.495, 4.413, 1.372], [9.422, 2.963, 5.703], [8.169, 10.389, 3.037], [9.686, 0.609, 4.709], [10.27, 5.518, 4.291], [10.591, 4.312, 9.085], [3.974, 1.265, 1.394], [2.295, 6.193, 10.544]], "O": [[1.05, 8.669, 4.336], [3.996, 9.781, 3.19], [9.584, 7.621, 9.207], [3.897, 0.92, 4.951], [9.495, 1.71, 8.229], [5.212, 5.338, 9.349], [3.714, 3.961, 0.94], [4.82, 6.776, 6.826], [6.146, 5.773, 2.091], [5.813, 1.237, 7.399], [9.297, 2.131, 10.8], [1.498, 0.46, 5.653], [9.276, 8.131, 2.342], [9.055, 2.762, 2.823], [7.653, 7.53, 0.632], [7.822, 9.816, 8.491], [9.431, 8.397, 5.023], [1.694, 6.366, 2.501], [10.614, 6.817, 7.083], [3.975, 8.491, 8.532], [5.443, 3.054, 2.746], [1.358, 8.351, 9.073], [2.492, 7.469, 6.337], [0.155, 9.59, 1.439], [10.481, 10.127, 9.868], [1.907, 5.327, 5.055], [7.775, 4.714, 10.621], [7.137, 1.856, 9.588], [2.002, 0.048, 8.769], [4.771, 5.524, 4.462], [5.205, 10.825, 9.62], [4.995, 7.77, 0.102], [1.461, 10.822, 3.049], [4.171, 9.372, 6.037], [6.839, 7.39, 9.167], [0.604, 2.605, 4.025], [4.096, 3.439, 5.905], [2.891, 3.189, 3.311], [10.749, 6.746, 0.335], [5.7, 9.921, 1.308], [10.655, 9.916, 7.369], [1.239, 1.133, 0.665]], "Si": [[1.238, 3.672, 8.244], [3.953, 2.837, 2.081], [5.659, 1.471, 8.983], [7.723, 8.187, 5.161], [7.979, 0.226, 4.579], [3.827, 8.104, 6.99], [9.787, 2.321, 4.172], [6.155, 5.984, 3.736], [0.792, 9.847, 8.71], [4.185, 10.432, 1.718], [1.211, 5.957, 1.021], [1.467, 10.553, 1.448]], "Sr": [[8.841, 5.265, 2.161], [7.242, 1.553, 1.673]]}}, "structure_relaxed_by_dft": {"cubic_cell_side_angstrom": 10.824, "positions_angstrom": {"Hf": [[2.604, 9.962, 4.601], [3.421, 5.333, 6.216], [2.4, 2.245, 5.214], [6.508, 6.106, 7.757], [8.532, 3.561, 9.12], [10.56, 1.348, 6.585], [9.592, 8.504, 0.311], [5.808, 3.27, 4.666], [8.774, 4.833, 5.728], [6.421, 9.205, 10.067], [3.512, 4.319, 9.787], [1.084, 4.54, 3.367], [9.023, 8.458, 7.521], [8.782, 0.435, 9.648], [0.489, 6.341, 9.035], [0.29, 2.891, 0.114], [10.214, 9.631, 3.445], [7.226, 8.805, 2.234], [3.136, 8.067, 10.3], [0.536, 6.951, 5.275], [5.561, 0.149, 5.829], [3.055, 1.143, 10.137], [6.298, 6.088, 0.11]], "N": [[4.419, 2.497, 9.354], [1.234, 2.734, 6.857], [8.045, 9.999, 0.28], [7.23, 4.76, 4.387], [6.777, 7.583, 3.882], [7.677, 4.469, 7.56], [2.856, 9.829, 0.692], [6.751, 1.425, 4.663], [7.316, 9.796, 5.621], [2.278, 5.053, 8.03], [7.777, 7.127, 6.492], [1.885, 2.858, 9.655], [0.507, 4.418, 1.372], [9.399, 2.943, 5.702], [8.167, 10.365, 3.03], [9.681, 0.605, 4.697], [10.264, 5.504, 4.305], [10.587, 4.288, 9.1], [3.971, 1.279, 1.392], [2.293, 6.19, 10.526]], "O": [[1.046, 8.662, 4.333], [4.011, 9.773, 3.187], [9.572, 7.62, 9.218], [3.893, 0.909, 4.928], [9.529, 1.712, 8.236], [5.205, 5.346, 9.331], [3.749, 3.978, 0.934], [4.802, 6.771, 6.812], [6.142, 5.779, 2.087], [5.799, 1.244, 7.368], [9.282, 2.11, 10.806], [1.502, 0.449, 5.653], [9.257, 8.127, 2.343], [9.079, 2.765, 2.808], [7.65, 7.523, 0.63], [7.79, 9.826, 8.485], [9.426, 8.382, 5.029], [1.722, 6.364, 2.5], [10.585, 6.797, 7.096], [3.981, 8.49, 8.533], [5.451, 3.05, 2.756], [1.364, 8.337, 9.077], [2.462, 7.483, 6.357], [0.159, 9.581, 1.45], [10.479, 10.114, 9.872], [1.915, 5.367, 5.033], [7.769, 4.705, 10.614], [7.14, 1.851, 9.546], [1.99, 0.054, 8.754], [4.784, 5.492, 4.474], [5.192, 0.005, 9.605], [4.991, 7.765, 0.098], [1.476, 0.0, 3.053], [4.179, 9.355, 6.025], [6.854, 7.385, 9.162], [0.608, 2.613, 4.051], [4.074, 3.435, 5.905], [2.893, 3.191, 3.307], [10.752, 6.746, 0.342], [5.693, 9.919, 1.291], [10.636, 9.889, 7.368], [1.222, 1.134, 0.661]], "Si": [[1.241, 3.665, 8.245], [3.965, 2.847, 2.079], [5.652, 1.477, 8.955], [7.711, 8.179, 5.163], [7.97, 0.221, 4.566], [3.817, 8.1, 6.99], [9.782, 2.311, 4.171], [6.159, 5.978, 3.735], [0.787, 9.828, 8.707], [4.185, 10.439, 1.718], [1.231, 5.954, 1.021], [1.464, 10.555, 1.448]], "Sr": [[8.835, 5.287, 2.154], [7.263, 1.566, 1.67]]}}, "run_times": ["melt and quench on the learned potential PET-MAD-S 1.6 (with VASP's single points, to correct its pressure), 6 runs (96 to 99 atoms): 5,902 to 8,012 s each on 4 vCPUs (AMD EPYC).", "r²SCAN+rVV10 relaxation in VASP, 6 runs (96 to 99 atoms): 249 to 1,085 s each on 16 vCPUs (AMD EPYC, Intel Xeon).", "r²SCAN response to a field in VASP, 4 runs (96 to 99 atoms): 845 to 1,856 s each on 16 vCPUs (AMD EPYC, Intel Xeon).", "r²SCAN+rVV10 force constants in VASP, 4 runs (96 to 99 atoms): 597 to 1,650 s each on 16 vCPUs (AMD EPYC).", "r²SCAN+rVV10 elastic constants in VASP, 6 runs (96 to 99 atoms): 692 to 1,904 s each on 16 vCPUs (AMD EPYC, Intel Xeon).", "HSE06 levels in VASP, 4 runs (96 to 99 atoms): 199 to 263 s each on 16 vCPUs (AMD EPYC, Intel Xeon).", "r²SCAN optical spectrum in VASP, 4 runs (96 to 99 atoms): 680 to 876 s each on 16 vCPUs (AMD EPYC, Intel Xeon)."]}